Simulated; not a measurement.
{"subject": "Diffusion of one Sn adatom on Si(100)-(2×1), with one H on each dimer atom", "series": ["Adatoms on Si(100)-(2×1), with one H on each dimer atom, in which the adatom changes"], "substrate": "The cell has H₂₄Si₅₆ and one adatom, in 10.87 × 10.87 Å at 90°, and is 25.8 Å high. The slab was cut from the bulk crystal, with 7 atomic layers and an H-capped back. The lowest 2 layers and their H are held. Its lattice constants are r²SCAN+rVV10's. This is the flat monohydride, whereas a wafer that was last cleaned in HF is rougher and richer in H. The clean slab was relaxed in each semilocal method, also from one random shake, which found nothing lower by over 0.02 eV.", "method": {"r²SCAN+rVV10": "Plane-wave PAW in the DFT code, with a cutoff of 510 eV (the middle of a smooth one), 2 × 2 k-points shifted off Γ, Gaussian smearing of 0.01 eV extrapolated to zero, and a dipole correction. Spin is collinear, with a free moment. Each site and saddle is converged to 0.03 eV/Å on DFT's own forces, and each saddle's DFT curvature along its path is negative or nearly zero, unless a doubt says otherwise. Forces had an SCF tolerance of 1e-6 eV an atom, which is looser than the default. Each energy had the default, and the program's search for lower electronic states.", "rev-vdW-DF2": "Converged in the same way in the same cell, with a cutoff of 510 eV. Its points began at r²SCAN+rVV10's, and it had no search of its own for other sites or paths.", "PBEsol": "Converged in the same way in the same cell, with a cutoff of 510 eV. r²SCAN+rVV10's points didn't give its barriers, so it had a search of its own, from those paths.", "HSE06+D3(BJ)": "Single points on r²SCAN+rVV10's structures, at 510 eV, with the search for lower electronic states. D3 has its published weights, under which its coefficients can jump along a path, so the barriers are HSE06's without it. Only each route's highest saddle was repeated.", "search": "The learned potential PET-MAD-S v1.6.0, corrected to this case's 136 r²SCAN+rVV10 points, proposed the structures. From 15 unlike places it found 8 sites and traced 13 paths between sites. Exchange with the surface's atoms isn't covered. Every energy here is DFT's, but which sites a saddle joins, and the stability of each point in other directions, rest on that corrected potential. Two uncorrected potentials also relaxed starts on and between the surface's caps. DFT tried 4 proposals of theirs, which gave no site under the lowest until then. One more round let routes stop at minima beneath the surface that lie above the lowest site, and gave no clearly lower route on the corrected potential.", "left_out": "The energies have no zero-point or thermal part, and no spin–orbit coupling. The cell is neutral, and the surface has no defects but those named."}, "known_errors": ["Against 87 measured barriers on flat faces, mostly of metals, r²SCAN+rVV10's median error is 26% (0.08 eV), more often too high than too low, which misses our mark of 20%. Between cases that share an adatom or a substrate and differ by over 0.1 eV, it has the right order in 169 of 186 pairs, with a mean error of 47% of the mean difference. The measurements have errors too, and those of different laboratories sometimes differ severalfold. Only 9 of them aren't on metals (Ge(001), Si(001), TiO2(110), graphene), and there the median error is 31% (0.09 eV), or 26% in PBEsol.", "Against 26 measured adsorption energies of metal atoms, nearly all on metals, r²SCAN+rVV10's median error is 26% (0.53 eV; always guessing the measured median gives 15%), and it binds too strongly in 21. That misses our mark of 10%.", "A harder search from other starts, begun on another potential, was made for 19 random cases of this sort (4 slower ones, on the less symmetric faces above all, had not ended, and may do worse). It changed 1 of 18 barriers by over 0.03 eV (+0.12 eV), and 3 more had a value in only one of the searches. Rearranged structures are only met by chance, and it met one over 0.1 eV below the usual search's lowest in 4 of those cases. In one its lowest site was 0.1 eV (3%) lower.", "Thicker or wider slabs of this sort weren't tried with an adatom."], "meanings": "An adsorption energy is from the clean slab and the free atom, and is negative where the atom binds. A barrier for hopping is the highest saddle on the lowest route that was found from the adatom's lowest site to a copy of it, less that site's energy. A structure counts as rearranged, and not as a site, if an atom of the slab has left its place, or if the adatom lies over 2 Å below where it would touch the slab from above (by covalent radii). Hydrogen isn't counted in that height, and at a site the hydrogens may have turned, and one may have left its atom, by up to 4.2 Å.", "doubts": ["Some of these results are doubtful; see the notes after them."], "energies_eV": {"barrier for hopping, in the easiest direction": {"r²SCAN+rVV10": 1.581, "rev-vdW-DF2": 1.611, "PBEsol": 1.24, "HSE06": 1.592}, "adsorption energy": {"r²SCAN+rVV10": -2.167, "rev-vdW-DF2": -2.189, "PBEsol": -2.287, "HSE06+D3(BJ)": -2.341}, "adsorption energy in a structure with a surface bond to H opened": {"r²SCAN+rVV10": -1.667, "rev-vdW-DF2": -1.715, "PBEsol": -1.892}}, "agreement_between_methods": ["The barrier for hopping spans 0.371 eV among these 4 methods, or 25% of their mean size.", "The adsorption energy spans 0.174 eV among these 4 methods, or 8% of their mean size.", "The adsorption energy in a structure with a surface bond to H opened spans 0.225 eV among these 3 methods, or 13% of their mean size.", "They agree on the sign of each energy that more than one of them gives."], "rates_per_second": {"about": "At 25, 100, 250 and 400 °C, for crossing one copy of that saddle from the site that its barrier counts from, by transition-state theory with no tunnelling or recrossing. The prefactors haven't been checked against measurements, and an error of 0.1 eV in a barrier changes a rate 49-fold at 25 °C and 5.6-fold at 400 °C.", "hopping, in the easiest direction": {"prefactor": "6.2e12, 7.8e12, 1.1e13, 1.4e13 (assumed to be kT/h, so these rates may be tenfold off or more)", "r²SCAN+rVV10": "1.2e-14, 3.4e-9, 6.4e-3, 2.0e1", "rev-vdW-DF2": "3.6e-15, 1.4e-9, 3.3e-3, 1.2e1", "PBEsol": "6.8e-9, 1.4e-4, 1.2e1, 7.3e3", "HSE06": "7.6e-15, 2.4e-9, 5.0e-3, 1.7e1", "fastest_over_slowest": "1.9e6, 1.0e5, 3.8e3, 6.0e2"}}, "routes_in_r²SCAN+rVV10": {"barrier for hopping, in the easiest direction": "Routes of this height span the whole plane. On the corrected potential one of them has 4 moves, of 1.3, 1.6, 1.8 and 1.6 Å, and advances by (-2.7, -2.7) Å."}, "sites_and_saddles_in_r²SCAN+rVV10": {"lowest site": {"nearest_neighbours_A": "2 Si at 2.62", "height_over_the_clean_slab's_outermost_atom_A": 0.44, "most_displaced_atom_of_the_slab": "H, by 1.59 Å, with its neighbours 1 Si at 1.50 Å", "adatom's_Bader_charge_e": 0.39, "adatom's_Hirshfeld_moment_muB": 0.0, "highest_filled_and_lowest_empty_level_at_the_sampled_k_points_from_the_vacuum_eV": {"r²SCAN+rVV10": [-5.14, -4.0], "HSE06+D3(BJ)": [-5.36, -3.77]}, "atoms_around_the_adatom_A": "Sn 0.00 0.00 0.00; Si -1.81 0.86 -1.69; Si 0.86 -1.81 -1.69; H 1.83 -2.73 -1.01; H -2.73 1.83 -1.02; H 3.48 1.03 -0.44; H 1.03 3.48 -0.44; Si 2.20 -0.43 -3.06; Si -0.43 2.20 -3.06; Si 3.10 1.39 -1.84; Si 1.39 3.10 -1.84"}, "saddle of the hop": {"energy_over_the_lowest_site_eV": 1.581, "nearest_neighbours_A": "1 H at 2.06, 1 Si at 2.88, 1 Si at 2.90", "height_over_the_clean_slab's_outermost_atom_A": 1.09, "most_displaced_atom_of_the_slab": "H, by 0.80 Å", "adatom's_Bader_charge_e": 0.26, "adatom's_Hirshfeld_moment_muB": 1.1, "cell's_moment_muB": 2.0, "highest_filled_and_lowest_empty_level_at_the_sampled_k_points_from_the_vacuum_eV": {"r²SCAN+rVV10": [-4.14, -3.53], "HSE06+D3(BJ)": [-4.22, -3.36]}, "adatom's_rough_share_of_the_motion_along_the_path": 0.25, "atoms_around_the_adatom_A": "Sn 0.00 0.00 0.00; H 0.62 -1.58 -1.17; Si 0.24 -1.15 -2.63; Si -1.51 0.62 -2.39; H -2.37 1.33 -1.38; H 3.41 1.13 -1.09; H 0.94 3.61 -1.08; Si 3.02 1.52 -2.47"}, "other site 1": {"energy_over_the_lowest_site_eV": 0.542, "nearest_neighbours_A": "1 H at 1.79, 1 H at 2.62, 1 Si at 2.65", "height_over_the_clean_slab's_outermost_atom_A": 0.72, "most_displaced_atom_of_the_slab": "H, by 2.49 Å, with its neighbours 1 Sn at 1.79 Å", "adatom's_Bader_charge_e": 0.65, "adatom's_Hirshfeld_moment_muB": 0.0, "highest_filled_and_lowest_empty_level_at_the_sampled_k_points_from_the_vacuum_eV": {"r²SCAN+rVV10": [-5.1, -3.57]}, "atoms_around_the_adatom_A": "Sn 0.00 0.00 0.00; H -1.01 1.15 -0.91; H 2.09 1.39 -0.77; Si -0.21 -1.64 -2.07; Si 2.50 1.03 -2.18; Si 0.72 0.08 -3.40; H -3.61 1.70 -0.70"}, "other site 2": {"energy_over_the_lowest_site_eV": 1.409, "nearest_neighbours_A": "1 H at 2.03, 1 Si at 2.91", "height_over_the_clean_slab's_outermost_atom_A": 1.29, "most_displaced_atom_of_the_slab": "H, by 0.37 Å", "adatom's_Bader_charge_e": 0.16, "adatom's_Hirshfeld_moment_muB": 1.4, "cell's_moment_muB": 2.0, "highest_filled_and_lowest_empty_level_at_the_sampled_k_points_from_the_vacuum_eV": {"r²SCAN+rVV10": [-4.28, -3.69]}, "atoms_around_the_adatom_A": "Sn 0.00 0.00 0.00; H 0.47 1.43 -1.36; Si 0.79 0.67 -2.72; H -2.41 -1.68 -1.29; H 2.91 -1.37 -1.29; Si 2.51 -1.01 -2.68; Si -1.98 -2.03 -2.67; Si -1.05 -0.23 -3.88"}, "structure with a surface bond to H opened": {"found": "Apart from the search, by a relaxation that began with the atom inside such a bond. Here one Si–H bond has gone from 1.49 to 3.10 Å, with that H 1.78 Å from the adatom. Any other method relaxed this structure.", "nearest_neighbours_A": "1 H at 1.78, 1 Si at 2.59", "height_over_the_clean_slab's_outermost_atom_A": 0.4, "most_displaced_atom_of_the_slab": "H, by 2.24 Å, with its neighbours 1 Sn at 1.78 Å", "adatom's_Hirshfeld_moment_muB": 0.0, "atoms_around_the_adatom_A": "Sn 0.00 0.00 0.00; H 1.47 -0.69 0.73; Si 0.04 -1.92 -1.73; H 2.52 1.34 -0.43; Si 0.99 -0.10 -3.00; Si 2.82 0.87 -1.82; H -3.31 1.50 -0.39"}}, "in_the_other_searches": {"PBEsol": {"lowest site": {"nearest_neighbours_A": "2 Si at 2.61", "size_of_the_adatom's_moment_muB": 0.0}, "saddle of the easiest hop": {"nearest_neighbours_A": "1 H at 1.90, 1 Si at 2.56, 1 Si at 2.65", "size_of_the_adatom's_moment_muB": 0.0}}}, "clean_surface": {"band_edges_on_a_Γ_centred_2x2_mesh_from_the_vacuum_eV": {"r²SCAN+rVV10": [-5.19, -3.77], "HSE06+D3(BJ)": [-5.43, -3.59]}, "the_same_at_the_k_points_of_the_adatom's_runs,_which_can_miss_the_edges": {"r²SCAN+rVV10": [-5.24, -3.56], "HSE06+D3(BJ)": [-5.49, -3.37]}}, "free_atom": {"moment_muB": {"r²SCAN+rVV10": 2.0, "rev-vdW-DF2": 2.0, "PBEsol": 2.0, "HSE06+D3(BJ)": 2.0}, "has_fractional_occupations_in": ["rev-vdW-DF2", "PBEsol"]}, "notes_on_the_results": {"doubts": ["The search's lowest site opens no bond of the surface's caps. A separate start, with the atom inside one of the surface's bonds to H, ended with one Si–H bond open, 0.50 eV higher in r²SCAN+rVV10. That is only a local minimum, and other such structures, which can be far lower, weren't sought.", "The search in r²SCAN+rVV10 ended with a site or path that DFT hadn't converged and that might change a barrier.", "PBEsol converged on a lower saddle than the one given, which the search's last paths don't include, so it may have missed a lower route.", "On the corrected potential, an endless route that avoids the lowest site has its top above that site by only 1.02 eV in PBEsol. So diffusion over long distances may need less than the barrier here, which includes leaving that site.", "The separate search in PBEsol gave a lower barrier for hopping in the easiest direction. Its saddle isn't quite r²SCAN+rVV10's, so the difference may be a missed path's, and not the functional's.", "In r²SCAN+rVV10, rev-vdW-DF2 and HSE06+D3(BJ) the spin differs between a site and its saddle. The barrier assumes that it changes freely, and a crossing of the two states elsewhere on the path could lie higher."]}, "run_times": ["r²SCAN+rVV10 relaxation of a clean slab (80 atoms): 49 s on 16 vCPUs (AMD EPYC).", "search for sites and paths on the learned potential PET-MAD-S v1.6.0 (81 atoms): 467 s on 8 vCPUs (AMD EPYC).", "r²SCAN+rVV10 single points that steer the search in the DFT code, 35 runs (81 atoms): 40 to 358 s each on 16 vCPUs (AMD EPYC, AMD EPYC 9755, Intel Xeon, Intel Xeon 6975P-C, Intel Xeon Platinum 8124M).", "search for sites and paths on the learned potential PET-MAD-S v1.6.0, corrected to the DFT points so far, 9 runs (81 atoms): 600 to 2,533 s each on 8 vCPUs (AMD EPYC, Intel Xeon).", "search for sites and paths on the learned potential PET-MAD-S v1.6.0, corrected to the DFT points so far, 8 runs (81 atoms): 481 to 1,887 s each on 16 vCPUs (AMD EPYC, Intel Xeon).", "r²SCAN+rVV10 points that settle a minimum, and its search for lower states, in the DFT code, 3 runs (81 atoms): 133 to 3,007 s each on 16 vCPUs (AMD EPYC, Intel Xeon).", "r²SCAN+rVV10 points that settle a saddle, and its search for lower states, in the DFT code, 11 runs (81 atoms): 179 to 967 s each on 16 vCPUs (AMD EPYC, Intel Xeon).", "search for sites between the caps, on the learned potential PET-MAD-S v1.6.0 (81 atoms): 40 s on 16 vCPUs (Intel Xeon).", "search for sites between the caps, on the learned potential PET-OMat-S v1.0.0 (81 atoms): 70 s on 16 vCPUs (AMD EPYC).", "r²SCAN+rVV10 single point of a clean slab, with the search for lower states, in the DFT code (80 atoms): 44 s on 16 vCPUs (AMD EPYC).", "r²SCAN+rVV10 states of a free atom in the DFT code (1 atoms): 259 s on 8 vCPUs (AMD EPYC).", "r²SCAN+rVV10 single point of a clean slab, for its band edges, in the DFT code (80 atoms): 6 s on one H200.", "r²SCAN+rVV10 points that settle a minimum, and its search for lower states, in the DFT code (81 atoms): 148 s on one H100.", "rev-vdW-DF2 relaxation of a clean slab, 2 runs (80 atoms): 25 to 51 s each on 16 vCPUs (AMD EPYC).", "rev-vdW-DF2 points that settle a minimum, and its search for lower states, in the DFT code (81 atoms): 27 s on one H100.", "PBEsol relaxation of a clean slab, 2 runs (80 atoms): 16 to 35 s each on 16 vCPUs (AMD EPYC).", "PBEsol points that settle a minimum, and its search for lower states, in the DFT code (81 atoms): 32 s on one H100.", "rev-vdW-DF2 single point of a clean slab, with the search for lower states, in the DFT code (80 atoms): 38 s on 16 vCPUs (AMD EPYC).", "rev-vdW-DF2 states of a free atom in the DFT code (1 atoms): 86 s on 8 vCPUs (AMD EPYC).", "rev-vdW-DF2 points that settle a minimum, and its search for lower states, in the DFT code (81 atoms): 121 s on 16 vCPUs (Intel Xeon).", "rev-vdW-DF2 points that settle a saddle, and its search for lower states, in the DFT code (81 atoms): 212 s on 16 vCPUs (AMD EPYC).", "PBEsol single point of a clean slab, with the search for lower states, in the DFT code (80 atoms): 31 s on 16 vCPUs (AMD EPYC).", "PBEsol states of a free atom in the DFT code (1 atoms): 78 s on 8 vCPUs (AMD EPYC).", "PBEsol points that settle a minimum, and its search for lower states, in the DFT code, 3 runs (81 atoms): 103 to 276 s each on 16 vCPUs (AMD EPYC, Intel Xeon).", "PBEsol points that settle a saddle, and its search for lower states, in the DFT code, 9 runs (81 atoms): 101 to 1,880 s each on 16 vCPUs (AMD EPYC, Intel Xeon, Intel Xeon 6975P-C).", "PBEsol single points that steer the search in the DFT code, 24 runs (81 atoms): 38 to 400 s each on 16 vCPUs (AMD EPYC, Intel Xeon, Intel Xeon 6975P-C).", "HSE06+D3(BJ) single point of a clean slab, with the search for lower states, in the DFT code (80 atoms): 23 s on one H200.", "HSE06+D3(BJ) states of a free atom in the DFT code (1 atoms): 126 s on 8 vCPUs (AMD EPYC).", "HSE06+D3(BJ) single point of a clean slab, for its band edges, in the DFT code (80 atoms): 9 s on one H200.", "HSE06+D3(BJ) single points, with the search for lower states, in the DFT code (81 atoms): 51 s on one H100."]}